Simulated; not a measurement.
{"formula": "Hf3Te4", "space_group": "P6_3/m", "property": "optical response and colour of a metal", "method": {"name": "r²SCAN+rVV10", "program": "our DFT code", "known_error": "In our tests on 21 metals, its reflectance near 633 nm missed the measured one by 4 percentage points in the median, but by 19 to 28 in copper, TiN and AuAl₂, and in an earlier test by 38 in VN."}, "notes": ["The spectrum is that of independent particles, without local fields or spin–orbit coupling. The free electrons' damping isn't calculated, but taken as 0.1 eV. The transitions between bands are smeared by 0.1 eV, and their lifetimes, which would smooth peaks and dips, are left out.", "A reflectance is a flat surface's at normal incidence, and the colour is that of its mirror reflection in daylight. They and ε are means over polarisations. The film is free-standing and has that mean ε, and the sunlight is AM1.5G. The sphere is far smaller than the wavelength, and a value for a range is a mean over photon energy. The dip is the lowest clear local minimum from 390 to 750 nm, and its place is only rough.", "The lowest plasmon is taken as the first energy at which ε₁ rises through zero with an ε₂ under 2, or under 5 if that zero is sharp. The strongest peak of energy loss can lie far higher. Over 8 eV ε₁ often grazes zero, so the plasmon can be many eV wide, and another zero could have counted. Its energy hasn't been tested against measurement."], "values": {"unscreened_plasma_energy_of_free_electrons_eV": 1.9, "least_unscreened_plasma_energy_over_polarisations_eV": 1.41, "polarisation_of_plasmon_and_onset": "across c", "lowest_plasmon_eV": 17.87, "interband_onset_eV": null, "reflectance_percent": {"450 nm": 30, "550 nm": 35, "633 nm": 29, "650 nm": 29}, "permittivity_at_633_nm": {"ε1": 5.1, "ε2": 6.6}, "dip_in_reflectance": {"wavelength_nm": 650, "reflectance_percent": 29}, "interband_ε2": {"0.5 eV": 34, "0.75 eV": 32, "1 eV": 35, "1.25 eV": 14, "1.5 eV": 8.1, "2 eV": 6.8, "3 eV": 7.6, "5 eV": 9.4}, "colour_CIELAB": {"L*": 64, "a*": -6, "b*": 4, "C*": 7}, "sunlight_absorbed_by_an_opaque_piece_percent": 58, "daylight_through_a_10_nm_film_percent": 45, "width_of_hyperbolic_range_eV": 0.0, "absorption_of_a_small_sphere_in_water_um2_per_um3": {"400 to 700 nm": 16, "700 to 1350 nm": 11}, "mean_interband_ε2_from_800_to_2500_nm": 25}, "structure": {"cell": {"a": 10.884, "c": 3.923}, "sites": [["Hf", "6h", 0.4911, 0.1234, 0.25], ["Te", "2c", "1/3", "2/3", 0.25], ["Te", "6h", 0.3406, 0.2869, 0.25]], "relaxed_in": "r²SCAN+rVV10", "starting_structure": "a calculated one from the Open Quantum Materials Database"}, "ground_state": {"method": "r²SCAN+rVV10", "program": "our DFT code", "energy_above_hull_meV_per_atom": 15, "magnetic_order": "none"}, "notes_on_the_results": {"notes": ["The free electrons' plasma energy is 1.90 eV (2.1 across c and 1.4 along c). The plasmon is given for light polarised across c, where the crystal conducts best. That polarisation's ε₁ first rises through zero at 0.44 eV, but with an ε₂ of 35 that is too damped to count as a plasmon. The lowest zero that is sharp, or has little loss, is the plasmon at 17.87 eV.", "Up to 8 eV, the mean ε₂ of the transitions between bands has local peaks of 9.7 at 2.3 eV and 9.9 at 5.5 eV. For light polarised across c, the ε₂ of the transitions between bands is already over 1 at 0.3 eV, the lowest energy that is looked at, so no onset is given. A clear window, in which it stays under 1 just above the plasmon, is looked for only where the plasmon lies under 5 eV.", "Between 0.5 and 5 eV, a small sphere of it in water absorbs with its most prominent peak at 1.50 eV, where its cross-section for each volume is 19 μm² per μm³ and ε is −2.1 + 6.8i for the polarisation that absorbs most. By 5 eV that cross-section has risen further, to 38. The sphere's plasmon needs ε₁ near −3.5 and a small ε₂.", "From 0.70 eV to 0.99 eV, ε₁ is negative for one polarisation and positive for another, and that is the widest of several such stretches. But to count as hyperbolic it has to be larger in size than ε₂ in both, and no such range is 0.05 eV wide. Within that stretch it comes nearest at 0.84 eV, where ε is 15 + 32i across c and −6.8 + 32i along c.", "The remaining notes are on the crystal's structure and ground state.", "An estimate puts this formula's other structure higher. It rests on a stored DFT result in VASP's r²SCAN+rVV10, shifted by a fit to the scale of our DFT code's r²SCAN+rVV10. Only the shift depends on a structure that a learned potential relaxed."]}, "run_times": {"this_property": ["Our DFT code, r²SCAN+rVV10 single point with independent-particle optics (14 atoms, 176 k-points, 139 empty bands): 2.2 h on 16 vCPUs (Intel Xeon)."]}}